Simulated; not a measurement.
{"formula": "MgZr2Pt", "space_group": "P4mm", "property": "Bader charges", "method": {"name": "r²SCAN, with Bader's analysis of the density", "program": "our DFT code", "known_error": "In our tests on over 100 crystals, our DFT code's and VASP's mean charges of an element differed by 0.01 e in the median, and by about 0.3 e at most, in perchlorates, where our DFT code's match a calculation with all the electrons."}, "notes": ["Sites are numbered by element in the order of the structure's list, and are given only where an element's atoms differ by 0.05 e or more.", "A Bader charge is not an oxidation state: in a salt it's usually smaller, and in an alloy it also counts how the atoms share the space.", "Our own script averages the atoms' charges, and gives any maximum of the density on a bond between two like atoms of a non-metal or metalloid to those atoms.", "Electrons between the atoms, as in an electride, count as an atom's unless the density has a maximum there.", "The values leave out spin–orbit coupling."], "structure": {"cell": {"a": 3.329, "c": 7.278}, "sites": [["Mg", "1a", 0, 0, 0], ["Zr", "1a", 0, 0, 0.4221], ["Zr", "1b", 0.5, 0.5, 0.7051], ["Pt", "1b", 0.5, 0.5, 0.211]], "relaxed_in": "r²SCAN", "starting_structure": "a calculated one from the Alexandria database"}, "values": {"mean_charges_e": {"Mg": 1.35, "Zr": 0.44, "Pt": -2.24}, "charges_of_unlike_sites_e": {"Zr1": 1.16, "Zr2": -0.27}, "mean_basin_volumes_Å3": {"Mg": 7.7, "Zr": 21.6, "Pt": 29.8}}, "ground_state": {"method": "r²SCAN", "program": "our DFT code", "energy_above_hull_meV_per_atom": 89, "magnetic_order": "none"}, "run_times": {"this_property": ["Our DFT code, r²SCAN single point with Bader charges (4 atoms, 2,700 k-points): 25 s on 4 vCPUs (AMD EPYC)."]}}